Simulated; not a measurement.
{"formula": "Hf2TiTe6", "space_group": "C2/m", "property": "one free layer's structure and bands, and the energy to peel it off the crystal", "method": {"name": "r²SCAN+rVV10", "program": "dft", "known_error": "In our tests its exfoliation energies lay within the wide scatter of measurements for three crystals and 35% under the one measurement for a fourth, and of gapless layers only graphene has been compared, whose work function it put 0.3 eV too low."}, "notes": ["The layer's values leave out spin–orbit coupling.", "The shortest contact between the crystal's layers is Te–Te.", "The layer was relaxed with about 14 Å of vacuum between its images, keeping its symmetry, and wasn't tested for distortions or unstable vibrations. Its cell is converged to about 0.3% by its stress, with any steps made between relaxations in fixed cells.", "The space group and the ground state are the bulk crystal's, as are the sizes of the errors in the later notes, though their warnings about the method hold for the layer too."], "caution": "Some of these results are doubtful; see the notes after them.", "structure": {"free_layer": {"layer_group_in_its_standard_setting": "c2/m11", "cell": {"a": 3.91, "b": 10.35, "gamma": 100.89}, "columns": ["element", "x", "y", "height_Å"], "atoms": [["Hf", 0.6654, 0.3308, -0.009], ["Hf", 0.3346, 0.6692, 0.009], ["Ti", 0.0, 0.0, 0.0], ["Te", 0.2225, 0.445, -1.772], ["Te", 0.892, 0.784, -1.731], ["Te", 0.5523, 0.1047, -1.695], ["Te", 0.4477, 0.8953, 1.695], ["Te", 0.108, 0.216, 1.731], ["Te", 0.7775, 0.555, 1.772]], "relaxed_in": "r²SCAN+rVV10"}, "bulk_crystal": {"cell": {"a": 17.838, "b": 3.907, "c": 8.306, "beta": 107.97}, "sites": [["Hf", "4i", 0.3347, 0, 0.6688], ["Ti", "2a", 0, 0, 0], ["Te", "4i", 0.1642, 0, 0.0782], ["Te", "4i", 0.1649, 0, 0.5851], ["Te", "4i", 0.5025, 0, 0.7605]], "relaxed_in": "r²SCAN+rVV10", "starting_structure": "a calculated one from the Alexandria database"}}, "values": {"exfoliation_energy_meV_per_Å2": 18.2, "exfoliation_energy_meV_per_atom": 80, "exfoliation_energy_from_a_better_stacking_meV_per_Å2": 20.9, "layer_band_gap_eV": 0.0, "layer_states_at_fermi_level_per_eV_per_atom": 0.29, "layer_band_overlap_eV": 0.31, "layer_work_function_eV": 4.9, "layer_magnetic_order": "none", "layer_thickness_between_outermost_nuclei_Å": 3.54, "layer_strain_when_freed_percent": {"least": 0.1, "greatest": 0.2}, "layer_spacing_in_the_crystal_Å": 6.95, "shortest_contact_between_layers_Å": 4.1}, "ground_state": {"method": "r²SCAN+rVV10", "program": "dft", "energy_above_hull_meV_per_atom": 21, "magnetic_order": "none"}, "notes_on_the_results": {"notes": ["By an estimate from runs of rigid layers, the crystal would gain 2.7 meV/Å² by sliding its layers to another stacking.", "The layer's bands overlap only slightly, and the method makes gaps too narrow, so the real layer may have one."]}, "run_times": {"this_property": ["r²SCAN+rVV10 single point, 13 runs (9 atoms): from 14 s (84 k-points, cell with vacuum) to 57 s (840 k-points) on 16 vCPUs (AMD EPYC), summing to 8.5 min.", "r²SCAN+rVV10 relaxation in a fixed cell, 4 runs (9 atoms, 84 k-points, cell with vacuum): from 21 s (4 steps) to 27 s (6 steps) on 16 vCPUs (AMD EPYC), summing to 95 s.", "r²SCAN+rVV10 single point with band energies, 3 runs (9 atoms, 84 k-points, cell with vacuum): from 22 s (bands at 36 k-points) to 31 s (bands at 96 k-points) on 16 vCPUs (AMD EPYC), summing to 75 s.", "Together these used 3.0 vCPU-hours."]}}